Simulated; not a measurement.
{"formula": "GeAsTe3", "space_group": "P-31m", "property": "one free layer's structure and bands, and the energy to peel it off the crystal", "method": {"name": "r²SCAN+rVV10, with HSE06 for the gap that is marked so", "program": "dft", "known_error": "In our tests its exfoliation energies lay within the wide scatter of measurements for three crystals and 35% under the one measurement for a fourth, the gaps of 11 monolayers were on average a fifth narrower than tunnelling spectra give on a substrate (which itself narrows them), and the ionisation energies of three dichalcogenides were within 0.15 eV of the usual values on a substrate, so that with the narrow gaps their affinities came out 0.4 to 0.6 eV too large, while wide-gap BN's ionisation energy was 1.5 eV too small. Those tests were all without HSE06."}, "notes": ["The layer's other figures leave out spin–orbit coupling.", "The shortest contact between the crystal's layers is Te–Te.", "The layer was relaxed with about 14 Å of vacuum between its images, keeping its symmetry, and wasn't tested for distortions or unstable vibrations. Its cell is converged to about 0.3% by its stress, with any steps made between relaxations in fixed cells.", "The space group and the ground state are the bulk crystal's, as are the sizes of the errors in the later notes, though their warnings about the method hold for the layer too."], "caution": "Some of these results are doubtful; see the notes after them.", "values": {"exfoliation_energy_meV_per_Å2": 18.0, "exfoliation_energy_meV_per_atom": 77, "exfoliation_energy_from_a_better_stacking_meV_per_Å2": 19.0, "layer_band_gap_eV": 1.03, "layer_gap_is_direct": false, "layer_least_direct_gap_eV": 1.3, "layer_valence_top_at": "a point 0.5 of the way from Γ to M", "layer_conduction_bottom_at": "Γ", "layer_band_gap_hse06_eV": 1.3, "layer_band_gap_with_spin_orbit_eV": 0.94, "layer_ionisation_energy_eV": 5.13, "layer_electron_affinity_eV": 4.1, "layer_magnetic_order": "none", "layer_thickness_between_outermost_nuclei_Å": 3.74, "layer_strain_when_freed_percent": -0.4, "layer_spacing_in_the_crystal_Å": 7.11, "shortest_contact_between_layers_Å": 3.95}, "structure": {"free_layer": {"layer_group_in_its_standard_setting": "p-31m", "cell": {"a": 7.003, "b": 7.003, "gamma": 120.0}, "columns": ["element", "x", "y", "height_Å"], "atoms": [["Ge", 0.0, 0.0, -1.188], ["Ge", 0.0, 0.0, 1.188], ["As", 0.3333, 0.6667, 0.0], ["As", 0.6667, 0.3333, 0.0], ["Te", 0.0, 0.3562, -1.871], ["Te", 0.3562, 0.0, -1.871], ["Te", 0.6438, 0.6438, -1.871], ["Te", 0.0, 0.6438, 1.871], ["Te", 0.3562, 0.3562, 1.871], ["Te", 0.6438, 0.0, 1.871]], "relaxed_in": "r²SCAN+rVV10"}, "bulk_crystal": {"cell": {"a": 7.033, "c": 7.112}, "sites": [["Ge", "2e", 0, 0, 0.1668], ["As", "2c", "1/3", "2/3", 0], ["Te", "6k", 0.355, 0, 0.2624]], "relaxed_in": "r²SCAN+rVV10", "starting_structure": "a guess, made by putting other elements into another crystal's structure, and relaxing or resizing it with learned potentials"}}, "ground_state": {"method": "r²SCAN+rVV10", "program": "dft", "energy_above_hull_meV_per_atom": 15, "magnetic_order": "none"}, "notes_on_the_results": {"notes": ["By an estimate from runs of rigid layers, the crystal would gain 1.0 meV/Å² by sliding its layers to another stacking.", "Where the edges lie is less sure than the gap, since other valleys may come close.", "In HSE06, by the DFT code, at the same positions and without spin–orbit coupling, the layer's gap is 1.30 eV, indirect by 0.31 eV. The crystal's gap in HSE06 is 0.66 eV.", "In the DFT code's r²SCAN+rVV10, the layer's gap is 0.94 eV with spin–orbit coupling and 1.03 eV without.", "The remaining notes are on the crystal's structure and ground state.", "In r²SCAN+rVV10, a gap as narrow as this crystal's is often half the real one, or less."]}, "run_times": {"this_property": ["r²SCAN+rVV10 single point, 7 runs (10 atoms): from 12 s to 40 s (both of those: 150 k-points) on 4 vCPUs, summing to 2.2 min.", "r²SCAN+rVV10 single point, 3 runs (10 atoms, 150 k-points): 8 s each on 16 vCPUs (AMD EPYC), summing to 24 s.", "r²SCAN+rVV10 relaxation in a fixed cell, 3 runs (10 atoms, 25 k-points, cell with vacuum): from 8 s (4 steps) to 9 s (5 steps) on 16 vCPUs (AMD EPYC), summing to 25 s.", "r²SCAN+rVV10 single point with band energies, 10 runs (10 atoms, cell with vacuum): from 8 s (12 k-points, bands at 29 k-points) to 14 s (16 k-points, bands at 45 k-points) on 16 vCPUs, summing to 1.8 min.", "HSE06 single point with band energies (10 atoms, 32 k-points, bands at 3 k-points, cell with vacuum): 35 s on 32 vCPUs (AMD EPYC).", "HSE06 single point with band energies (10 atoms, 4×4×4 k-mesh, bands at 4 k-points): 39 s on 16 vCPUs (AMD EPYC).", "r²SCAN+rVV10+SOC single point with band energies (10 atoms, 12 k-points, bands at 11 k-points, cell with vacuum): 25 s on 16 vCPUs (Intel Xeon).", "Together these used 87 vCPU-minutes."]}}